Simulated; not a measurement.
{"material": "amorphous Ga₀.₇Sc₀.₃O₁.₂₉N₀.₁₄ on Si", "family": "amorphous insulators on silicon, germanium and other cubic channels", "design": {"channel": "Si", "host": "Ga", "guest": "Sc", "share": 0.3, "nitrogen": 0.1}, "what": "one periodic stack of amorphous Ga₀.₇Sc₀.₃O₁.₂₉N₀.₁₄ and Si(001), with two interfaces", "formula": "Ga37Sc16N9O82Si88", "method": "A stack is periodic, with two abrupt interfaces on Si(001), and has no native oxide, interlayer, hydrogen or fixed charge. The insulator has just enough extra anions to take the electrons of the faces' cut bonds. The insulator was melted and quenched between the faces by the learned potential PET-MAD, with every mass set to 25 u, under restraints that keep the channel whole, its back bonds free of anions, the anions apart and the film unpolarised. Then r²SCAN relaxed it for up to about eight steps at one k-point, with the channel's inner planes held, and lined up the two sides by the potentials at their atoms. The insulator's edges are medians over 6 cells of the glass alone, which PET-MAD quenched and r²SCAN relaxed. They are from PBE0 with 1/ε∞ of exact exchange, in one snapshot of PET-MAD's zero-point and 300 K vibrations. The channel's edges are HSE06's at r²SCAN's lattice, with the valence edge raised as spin–orbit coupling raises r²SCAN's. The code is our DFT code, but for the channel's lattice and spin–orbit shift and the glass's ε∞, which are VASP's.", "check_against_measurements": {"summary": "This method failed its check, against internal photoemission from one group on 12 channels and photoemission from seven groups on silicon. Between channels, a change in the insulator's conduction edge over the channel's valence edge was 0.68 eV off (root mean square), where 0.5 was allowed and predicting no change gives 0.70. A change of insulator was 0.69 eV off for electrons, against 0.64, and 0.87 for holes, against 0.92. Without silica, both were about twice as far off as predicting no change. Against internal photoemission, the conduction edges of insulators other than silica lay 0.5 eV too low on silicon, on average, and 0.5 eV too high on germanium. Barriers for holes were 0.7 eV too high on average, and Al₂O₃'s and HfO₂'s on silicon 0.9 to 2.3 eV too high. Nine of the alloy channels weren't compared, SiGe among them. The channel's gap, which the barrier for electrons subtracts, is unchecked, as are the density, the permittivity and the bonds.", "properties": {}}, "caveats": ["The potential feels no long-range field, and it sets where the ions near the interface end up, and so the interface's dipole. Melting eight pairs again in r²SCAN moved their mean barriers by up to 0.7 eV, and the standard errors leave that out.", "A stack has a gap if r²SCAN gives it over 0.3 eV at its one k-point. The others are averaged in, and the mean is unsound if they are the majority.", "By our own rule, a cell is partly crystallised if its cations' strongest Bragg peak is over half a perfect crystal's. Glassy ones have 0.15 to 0.4 of it, and some lie between.", "The hybrid's gaps of these glasses can miss those of real films by about 2 eV either way. Silica's is 9.9 eV against a measured 8.9 (Afanas'ev and Stesmans, 2000)."], "this_stack": {"electron_barrier_ev": null, "hole_barrier_ev": null, "r2scan_gap_at_one_k_point_ev": 0.133}, "mean_of_all_stacks": {"electron_barrier_ev": null, "hole_barrier_ev": null, "percent_with_a_gap": 10.0}, "partly_crystallised": false, "strongest_bragg_peak_of_the_cations": 0.163, "mean_atom_of_the_channel_faces": {"bonds_to_insulator_anions": 2.062, "bonds_to_insulator_cations": 0.0, "bonds_along_the_face": 0.0, "share_with_under_four_bonds": 0.0}, "largest_force_left_ev_angstrom": 0.281, "quench_ps": 14.1, "structure_from_learned_potential": {"lattice_angstrom": [[10.88, 0.0, 0.0], [0.0, 10.88, 0.0], [0.0, 0.0, 31.547]], "sites_fractional": [["Si", 0.0254, 0.0136, 0.435], ["Si", 0.2288, 0.2261, 0.4298], ["Si", 0.0121, 0.5321, 0.4268], ["Si", 0.2362, 0.7167, 0.4376], ["Si", 0.5165, 0.0224, 0.4249], ["Si", 0.7239, 0.2239, 0.4354], ["Si", 0.5272, 0.5162, 0.4335], ["Si", 0.7381, 0.7256, 0.4312], ["Si", 0.1221, 0.3767, 0.3896], ["Si", 0.3741, 0.1306, 0.3845], ["Si", 0.135, 0.8715, 0.3928], ["Si", 0.3784, 0.6197, 0.3908], ["Si", 0.6298, 0.3719, 0.3901], ["Si", 0.8751, 0.1202, 0.3927], ["Si", 0.6295, 0.8728, 0.3885], ["Si", 0.8787, 0.6369, 0.3829], ["Si", 0.996, 0.2495, 0.347], ["Si", 0.2511, 0.9969, 0.3453], ["Si", 0.008, 0.7605, 0.344], ["Si", 0.2512, 0.4981, 0.3462], ["Si", 0.5021, 0.2559, 0.3444], ["Si", 0.7534, 0.9994, 0.3459], ["Si", 0.4984, 0.7503, 0.3462], ["Si", 0.7521, 0.4995, 0.3452], ["Si", 0.125, 0.125, 0.3018], ["Si", 0.375, 0.375, 0.3018], ["Si", 0.125, 0.625, 0.3018], ["Si", 0.375, 0.875, 0.3018], ["Si", 0.625, 0.125, 0.3018], ["Si", 0.875, 0.375, 0.3018], ["Si", 0.625, 0.625, 0.3018], ["Si", 0.875, 0.875, 0.3018], ["Si", 0.0, 0.0, 0.2587], ["Si", 0.25, 0.25, 0.2587], ["Si", 0.0, 0.5, 0.2587], ["Si", 0.25, 0.75, 0.2587], ["Si", 0.5, 0.0, 0.2587], ["Si", 0.75, 0.25, 0.2587], ["Si", 0.5, 0.5, 0.2587], ["Si", 0.75, 0.75, 0.2587], ["Si", 0.125, 0.375, 0.2155], ["Si", 0.375, 0.125, 0.2155], ["Si", 0.125, 0.875, 0.2155], ["Si", 0.375, 0.625, 0.2155], ["Si", 0.625, 0.375, 0.2155], ["Si", 0.875, 0.125, 0.2155], ["Si", 0.625, 0.875, 0.2155], ["Si", 0.875, 0.625, 0.2155], ["Si", 0.0, 0.25, 0.1724], ["Si", 0.25, 0.0, 0.1724], ["Si", 0.0, 0.75, 0.1724], ["Si", 0.25, 0.5, 0.1724], ["Si", 0.5, 0.25, 0.1724], ["Si", 0.75, 0.0, 0.1724], ["Si", 0.5, 0.75, 0.1724], ["Si", 0.75, 0.5, 0.1724], ["Si", 0.125, 0.125, 0.1293], ["Si", 0.375, 0.375, 0.1293], ["Si", 0.125, 0.625, 0.1293], ["Si", 0.375, 0.875, 0.1293], ["Si", 0.625, 0.125, 0.1293], ["Si", 0.875, 0.375, 0.1293], ["Si", 0.625, 0.625, 0.1293], ["Si", 0.875, 0.875, 0.1293], ["Si", 0.0012, 0.0014, 0.0838], ["Si", 0.2575, 0.2455, 0.0835], ["Si", 0.0047, 0.4974, 0.0854], ["Si", 0.2454, 0.7587, 0.0844], ["Si", 0.4996, 0.0008, 0.0863], ["Si", 0.7515, 0.2502, 0.0856], ["Si", 0.4946, 0.5053, 0.084], ["Si", 0.7547, 0.7482, 0.0878], ["Si", 0.1395, 0.3804, 0.0404], ["Si", 0.3734, 0.1106, 0.0395], ["Si", 0.1246, 0.8836, 0.0359], ["Si", 0.3745, 0.6443, 0.0406], ["Si", 0.6206, 0.3733, 0.0431], ["Si", 0.8834, 0.1305, 0.0406], ["Si", 0.6404, 0.882, 0.047], ["Si", 0.8716, 0.6217, 0.0437], ["Si", 0.9912, 0.2798, 0.9988], ["Si", 0.2051, 0.9895, 0.9726], ["Si", 0.0052, 0.7286, 0.9989], ["Si", 0.231, 0.539, 0.9968], ["Si", 0.5233, 0.2211, 0.0009], ["Si", 0.7374, 0.0226, 0.9997], ["Si", 0.5273, 0.76, 0.0024], ["Si", 0.7666, 0.476, 0.0005], ["O", 0.4322, 0.9575, 0.4604], ["Ga", 0.911, 0.6842, 0.5966], ["Ga", 0.54, 0.4573, 0.8294], ["Ga", 0.0688, 0.1399, 0.8307], ["N", 0.5279, 0.6199, 0.8082], ["O", 0.1942, 0.3098, 0.8793], ["O", 0.2803, 0.9051, 0.9359], ["O", 0.9606, 0.6036, 0.6967], ["Ga", 0.441, 0.3352, 0.7521], ["Ga", 0.9339, 0.3707, 0.5848], ["O", 0.76, 0.2784, 0.4819], ["O", 0.5087, 0.8385, 0.6264], ["N", 0.1438, 0.1221, 0.6804], ["O", 0.1608, 0.5571, 0.6122], ["O", 0.9333, 0.7537, 0.9513], ["Ga", 0.799, 0.0633, 0.6775], ["O", 0.5327, 0.7692, 0.7101], ["O", 0.6986, 0.4911, 0.7011], ["N", 0.0181, 0.7258, 0.7847], ["O", 0.7127, 0.8555, 0.8328], ["O", 0.2209, 0.8938, 0.609], ["O", 0.4907, 0.286, 0.9557], ["O", 0.6533, 0.0194, 0.7076], ["O", 0.9524, 0.2327, 0.8619], ["Sc", 0.8914, 0.4364, 0.6842], ["O", 0.0666, 0.3269, 0.617], ["Ga", 0.4308, 0.8498, 0.9174], ["N", 0.1973, 0.0558, 0.8596], ["O", 0.587, 0.6386, 0.9812], ["Ga", 0.2569, 0.1706, 0.9062], ["O", 0.551, 0.5566, 0.6252], ["O", 0.9395, 0.9853, 0.7009], ["Ga", 0.6035, 0.1169, 0.754], ["O", 0.1085, 0.39, 0.7063], ["Sc", 0.0878, 0.9289, 0.6545], ["O", 0.9704, 0.4327, 0.5351], ["Ga", 0.265, 0.6268, 0.9065], ["N", 0.4635, 0.0498, 0.7886], ["O", 0.2991, 0.2513, 0.5761], ["O", 0.6326, 0.1241, 0.9875], ["O", 0.6638, 0.1608, 0.8741], ["Sc", 0.4127, 0.61, 0.5228], ["O", 0.0327, 0.7513, 0.6304], ["O", 0.4714, 0.4762, 0.4802], ["O", 0.9641, 0.9364, 0.8722], ["O", 0.5381, 0.4131, 0.8854], ["Ga", 0.5427, 0.2501, 0.9026], ["Ga", 0.8385, 0.4142, 0.5016], ["O", 0.4593, 0.4886, 0.726], ["O", 0.9916, 0.9574, 0.481], ["O", 0.4131, 0.156, 0.882], ["Ga", 0.1443, 0.9064, 0.8885], ["O", 0.5267, 0.2222, 0.5485], ["O", 0.5129, 0.8659, 0.9656], ["O", 0.1597, 0.7992, 0.7005], ["O", 0.377, 0.9451, 0.7028], ["Ga", 0.0307, 0.3385, 0.9001], ["Sc", 0.8972, 0.8349, 0.8237], ["Ga", 0.9189, 0.9178, 0.9297], ["O", 0.549, 0.7459, 0.5263], ["O", 0.7027, 0.4474, 0.5476], ["O", 0.1135, 0.6309, 0.9851], ["O", 0.8586, 0.5086, 0.6166], ["Ga", 0.3569, 0.7737, 0.7137], ["Sc", 0.634, 0.8605, 0.5704], ["O", 0.3334, 0.4714, 0.5524], ["Sc", 0.6131, 0.005, 0.8371], ["Ga", 0.2396, 0.4028, 0.5996], ["Ga", 0.8401, 0.0572, 0.5852], ["Ga", 0.6764, 0.6879, 0.8287], ["Ga", 0.721, 0.3802, 0.7513], ["O", 0.8002, 0.77, 0.4746], ["O", 0.2925, 0.2722, 0.4723], ["O", 0.3081, 0.7401, 0.4858], ["Ga", 0.4347, 0.8608, 0.5049], ["O", 0.7324, 0.0041, 0.6267], ["O", 0.9899, 0.0449, 0.6113], ["O", 0.0039, 0.5003, 0.8917], ["O", 0.4076, 0.3563, 0.8093], ["O", 0.4488, 0.903, 0.8606], ["O", 0.9087, 0.6893, 0.8568], ["Ga", 0.4332, 0.6796, 0.6259], ["O", 0.7559, 0.6666, 0.7739], ["O", 0.3263, 0.6612, 0.6702], ["O", 0.0748, 0.9707, 0.9432], ["N", 0.887, 0.4317, 0.7522], ["O", 0.75, 0.4996, 0.9488], ["O", 0.6336, 0.6206, 0.4429], ["Ga", 0.1431, 0.8129, 0.7589], ["Ga", 0.0543, 0.0846, 0.7318], ["Ga", 0.3329, 0.049, 0.7466], ["O", 0.7916, 0.9416, 0.5454], ["O", 0.9926, 0.7461, 0.5479], ["O", 0.1202, 0.4441, 0.8031], ["Ga", 0.6951, 0.5505, 0.5943], ["O", 0.1254, 0.1234, 0.4424], ["O", 0.1209, 0.6218, 0.4486], ["Sc", 0.784, 0.2333, 0.8331], ["O", 0.2839, 0.5529, 0.8513], ["Sc", 0.1304, 0.6252, 0.672], ["O", 0.7257, 0.0966, 0.7956], ["O", 0.3201, 0.2225, 0.7358], ["Ga", 0.0395, 0.3537, 0.7616], ["O", 0.686, 0.3794, 0.8112], ["O", 0.4609, 0.9564, 0.5522], ["O", 0.6162, 0.1207, 0.445], ["O", 0.3413, 0.3509, 0.6508], ["O", 0.432, 0.6843, 0.9012], ["O", 0.8989, 0.4889, 0.4558], ["O", 0.7834, 0.9735, 0.9534], ["O", 0.8246, 0.2294, 0.5759], ["N", 0.0164, 0.1868, 0.7775], ["Sc", 0.0744, 0.6124, 0.8393], ["Sc", 0.5915, 0.6239, 0.7404], ["Ga", 0.5339, 0.9365, 0.6765], ["O", 0.3486, 0.7054, 0.5757], ["Ga", 0.02, 0.1843, 0.6448], ["O", 0.8687, 0.2278, 0.6715], ["Ga", 0.9105, 0.6135, 0.7541], ["O", 0.8813, 0.3801, 0.9987], ["O", 0.2825, 0.5142, 0.9484], ["O", 0.175, 0.9846, 0.7625], ["Ga", 0.2574, 0.3968, 0.833], ["Sc", 0.3727, 0.7153, 0.8307], ["O", 0.0253, 0.2572, 0.9493], ["N", 0.1849, 0.7476, 0.8714], ["Sc", 0.8641, 0.6096, 0.9121], ["O", 0.2433, 0.1313, 0.9613], ["Ga", 0.4433, 0.2182, 0.6061], ["Ga", 0.9007, 0.849, 0.5108], ["Sc", 0.5767, 0.5602, 0.9251], ["Ga", 0.3763, 0.9498, 0.6021], ["Sc", 0.5393, 0.4133, 0.6715], ["Ga", 0.3625, 0.0472, 0.8381], ["O", 0.3059, 0.7569, 0.7709], ["O", 0.5911, 0.304, 0.6229], ["O", 0.4465, 0.0709, 0.6346], ["O", 0.6941, 0.634, 0.8841], ["Ga", 0.6657, 0.2891, 0.5686], ["N", 0.5936, 0.2747, 0.731], ["Sc", 0.3874, 0.3195, 0.5202], ["Ga", 0.2286, 0.2747, 0.6882], ["Sc", 0.1656, 0.7277, 0.5808], ["O", 0.7454, 0.7124, 0.5895]]}, "structure_after_r2scan": {"lattice_angstrom": [[10.88, 0.0, 0.0], [0.0, 10.88, 0.0], [0.0, 0.0, 31.547]], "sites_fractional": [["Si", 0.0225, 0.0192, 0.4332], ["Si", 0.2262, 0.228, 0.4288], ["Si", 0.0164, 0.528, 0.4307], ["Si", 0.2383, 0.7185, 0.4372], ["Si", 0.5188, 0.0271, 0.4275], ["Si", 0.7226, 0.2338, 0.4362], ["Si", 0.5223, 0.5147, 0.4311], ["Si", 0.7329, 0.7217, 0.4313], ["Si", 0.1209, 0.3775, 0.3896], ["Si", 0.3745, 0.1294, 0.386], ["Si", 0.1324, 0.8718, 0.3934], ["Si", 0.3766, 0.6221, 0.3899], ["Si", 0.6264, 0.3715, 0.389], ["Si", 0.873, 0.1268, 0.393], ["Si", 0.6277, 0.8744, 0.3904], ["Si", 0.8777, 0.6294, 0.3863], ["Si", 0.9959, 0.2508, 0.3464], ["Si", 0.251, 0.9966, 0.3456], ["Si", 0.0046, 0.7555, 0.3455], ["Si", 0.2498, 0.4982, 0.3457], ["Si", 0.5, 0.253, 0.344], ["Si", 0.7526, 0.0003, 0.3466], ["Si", 0.4997, 0.752, 0.3461], ["Si", 0.7518, 0.4988, 0.3452], ["Si", 0.125, 0.125, 0.3018], ["Si", 0.375, 0.375, 0.3018], ["Si", 0.125, 0.625, 0.3018], ["Si", 0.375, 0.875, 0.3018], ["Si", 0.625, 0.125, 0.3018], ["Si", 0.875, 0.375, 0.3018], ["Si", 0.625, 0.625, 0.3018], ["Si", 0.875, 0.875, 0.3018], ["Si", 0.0, 0.0, 0.2587], ["Si", 0.25, 0.25, 0.2587], ["Si", 0.0, 0.5, 0.2587], ["Si", 0.25, 0.75, 0.2587], ["Si", 0.5, 0.0, 0.2587], ["Si", 0.75, 0.25, 0.2587], ["Si", 0.5, 0.5, 0.2587], ["Si", 0.75, 0.75, 0.2587], ["Si", 0.125, 0.375, 0.2155], ["Si", 0.375, 0.125, 0.2155], ["Si", 0.125, 0.875, 0.2155], ["Si", 0.375, 0.625, 0.2155], ["Si", 0.625, 0.375, 0.2155], ["Si", 0.875, 0.125, 0.2155], ["Si", 0.625, 0.875, 0.2155], ["Si", 0.875, 0.625, 0.2155], ["Si", 0.0, 0.25, 0.1724], ["Si", 0.25, 0.0, 0.1724], ["Si", 0.0, 0.75, 0.1724], ["Si", 0.25, 0.5, 0.1724], ["Si", 0.5, 0.25, 0.1724], ["Si", 0.75, 0.0, 0.1724], ["Si", 0.5, 0.75, 0.1724], ["Si", 0.75, 0.5, 0.1724], ["Si", 0.125, 0.125, 0.1293], ["Si", 0.375, 0.375, 0.1293], ["Si", 0.125, 0.625, 0.1293], ["Si", 0.375, 0.875, 0.1293], ["Si", 0.625, 0.125, 0.1293], ["Si", 0.875, 0.375, 0.1293], ["Si", 0.625, 0.625, 0.1293], ["Si", 0.875, 0.875, 0.1293], ["Si", 0.9994, 0.0004, 0.0838], ["Si", 0.2571, 0.2452, 0.0845], ["Si", 0.003, 0.4963, 0.0853], ["Si", 0.2436, 0.7568, 0.0844], ["Si", 0.4997, 0.0004, 0.0866], ["Si", 0.7508, 0.2484, 0.0861], ["Si", 0.4938, 0.505, 0.0844], ["Si", 0.7533, 0.7477, 0.087], ["Si", 0.1344, 0.3745, 0.0408], ["Si", 0.367, 0.1062, 0.0412], ["Si", 0.1126, 0.8727, 0.0362], ["Si", 0.3689, 0.6398, 0.0406], ["Si", 0.6153, 0.3669, 0.0442], ["Si", 0.8768, 0.1248, 0.0406], ["Si", 0.6345, 0.8776, 0.0458], ["Si", 0.8638, 0.6127, 0.0431], ["Si", 0.9875, 0.2698, 0.9998], ["Si", 0.1844, 0.9585, 0.9716], ["Si", 0.9948, 0.7171, 0.998], ["Si", 0.2231, 0.533, 0.9981], ["Si", 0.5161, 0.2148, 0.0032], ["Si", 0.73, 0.0182, 0.9991], ["Si", 0.5153, 0.7586, 0.0014], ["Si", 0.7628, 0.4611, 0.0021], ["O", 0.4366, 0.9706, 0.4656], ["Ga", 0.904, 0.6612, 0.5783], ["Ga", 0.5115, 0.4268, 0.8303], ["Ga", 0.0179, 0.0855, 0.8371], ["N", 0.5011, 0.5902, 0.8101], ["O", 0.1709, 0.2899, 0.8824], ["O", 0.2563, 0.8621, 0.9374], ["O", 0.9526, 0.5663, 0.6978], ["Ga", 0.4132, 0.3052, 0.7525], ["Ga", 0.8957, 0.3655, 0.5917], ["O", 0.7502, 0.3009, 0.4825], ["O", 0.4928, 0.8218, 0.6304], ["N", 0.1155, 0.0906, 0.6812], ["O", 0.1556, 0.5398, 0.6058], ["O", 0.9186, 0.7421, 0.9505], ["Ga", 0.7733, 0.0293, 0.6779], ["O", 0.5039, 0.7355, 0.7141], ["O", 0.6611, 0.4685, 0.7081], ["N", 0.9903, 0.6928, 0.7846], ["O", 0.683, 0.8256, 0.835], ["O", 0.2038, 0.8735, 0.6102], ["O", 0.4792, 0.2804, 0.9579], ["O", 0.6325, 0.9844, 0.71], ["O", 0.9211, 0.2092, 0.8648], ["Sc", 0.8949, 0.3906, 0.6858], ["O", 0.0148, 0.3173, 0.6281], ["Ga", 0.4131, 0.8254, 0.9177], ["N", 0.1728, 0.032, 0.8608], ["O", 0.5686, 0.639, 0.9771], ["Ga", 0.2272, 0.1475, 0.9076], ["O", 0.5336, 0.5461, 0.6315], ["O", 0.9145, 0.9496, 0.6997], ["Ga", 0.5757, 0.0878, 0.7553], ["O", 0.0743, 0.3348, 0.7118], ["Sc", 0.0629, 0.9053, 0.6526], ["O", 0.913, 0.4962, 0.5545], ["Ga", 0.2468, 0.6041, 0.9068], ["N", 0.4356, 0.0217, 0.7886], ["O", 0.2847, 0.2564, 0.5724], ["O", 0.6257, 0.1206, 0.9871], ["O", 0.6329, 0.1338, 0.8757], ["Sc", 0.4234, 0.6084, 0.5214], ["O", 0.0111, 0.7226, 0.6225], ["O", 0.4657, 0.4729, 0.4781], ["O", 0.9345, 0.9325, 0.8651], ["O", 0.5117, 0.388, 0.8858], ["Ga", 0.5148, 0.2266, 0.9051], ["Ga", 0.8125, 0.4421, 0.5054], ["O", 0.4262, 0.4599, 0.7281], ["O", 0.9773, 0.9709, 0.4793], ["O", 0.3848, 0.137, 0.883], ["Ga", 0.1367, 0.8786, 0.8888], ["O", 0.5145, 0.2051, 0.545], ["O", 0.495, 0.8644, 0.9642], ["O", 0.1296, 0.774, 0.6987], ["O", 0.3543, 0.915, 0.7029], ["Ga", 0.0063, 0.3148, 0.9014], ["Sc", 0.8667, 0.8055, 0.8214], ["Ga", 0.9009, 0.9043, 0.9263], ["O", 0.5486, 0.7446, 0.527], ["O", 0.675, 0.4468, 0.5501], ["O", 0.1075, 0.6247, 0.9826], ["O", 0.8014, 0.4534, 0.6306], ["Ga", 0.3257, 0.744, 0.7137], ["Sc", 0.6291, 0.8501, 0.5742], ["O", 0.3708, 0.4678, 0.5571], ["Sc", 0.5855, 0.977, 0.8396], ["Ga", 0.2591, 0.406, 0.5993], ["Ga", 0.8209, 0.049, 0.5836], ["Ga", 0.6498, 0.657, 0.831], ["Ga", 0.6958, 0.3482, 0.7509], ["O", 0.7946, 0.7562, 0.4764], ["O", 0.2816, 0.2819, 0.4721], ["O", 0.3115, 0.7409, 0.4856], ["Ga", 0.4335, 0.8617, 0.5064], ["O", 0.7125, 0.9854, 0.6243], ["O", 0.9683, 0.0288, 0.6103], ["O", 0.9748, 0.4762, 0.8923], ["O", 0.3785, 0.327, 0.8098], ["O", 0.4197, 0.8826, 0.8609], ["O", 0.892, 0.6777, 0.8608], ["Ga", 0.4136, 0.6632, 0.6253], ["O", 0.7347, 0.6392, 0.7768], ["O", 0.3006, 0.642, 0.6677], ["O", 0.0577, 0.953, 0.9388], ["N", 0.8615, 0.3967, 0.7536], ["O", 0.7273, 0.4836, 0.9514], ["O", 0.6317, 0.6136, 0.4446], ["Ga", 0.1126, 0.7804, 0.7577], ["Ga", 0.0249, 0.0513, 0.7331], ["Ga", 0.3057, 0.0189, 0.7465], ["O", 0.7781, 0.932, 0.5443], ["O", 0.994, 0.7549, 0.5405], ["O", 0.0894, 0.4105, 0.8058], ["Ga", 0.6789, 0.5375, 0.602], ["O", 0.1259, 0.124, 0.4432], ["O", 0.1268, 0.6211, 0.4495], ["Sc", 0.7531, 0.2071, 0.8354], ["O", 0.2573, 0.526, 0.8515], ["Sc", 0.1028, 0.6111, 0.6648], ["O", 0.6953, 0.0694, 0.7978], ["O", 0.2957, 0.1908, 0.7352], ["Ga", 0.0069, 0.3094, 0.7676], ["O", 0.6569, 0.3501, 0.8109], ["O", 0.4536, 0.943, 0.5573], ["O", 0.6185, 0.1274, 0.4471], ["O", 0.3127, 0.3403, 0.6541], ["O", 0.4132, 0.6625, 0.8994], ["O", 0.9354, 0.4781, 0.47], ["O", 0.7731, 0.9692, 0.9521], ["O", 0.8039, 0.2226, 0.5741], ["N", 0.9794, 0.141, 0.7817], ["Sc", 0.0483, 0.5856, 0.8409], ["Sc", 0.563, 0.5894, 0.7442], ["Ga", 0.5168, 0.8867, 0.685], ["O", 0.3407, 0.6993, 0.5741], ["Ga", 0.9904, 0.1594, 0.6477], ["O", 0.8398, 0.1895, 0.6768], ["Ga", 0.8861, 0.577, 0.754], ["O", 0.8822, 0.3741, 0.9928], ["O", 0.2785, 0.501, 0.9503], ["O", 0.1493, 0.9511, 0.7616], ["Ga", 0.2299, 0.3682, 0.8345], ["Sc", 0.3461, 0.6884, 0.8308], ["O", 0.0252, 0.2341, 0.9508], ["N", 0.1638, 0.7207, 0.8701], ["Sc", 0.8413, 0.5906, 0.9146], ["O", 0.238, 0.0947, 0.9616], ["Ga", 0.4251, 0.1953, 0.5994], ["Ga", 0.8921, 0.8558, 0.5064], ["Sc", 0.5527, 0.5319, 0.928], ["Ga", 0.3609, 0.9324, 0.6055], ["Sc", 0.5142, 0.3908, 0.6732], ["Ga", 0.3359, 0.0299, 0.8386], ["O", 0.2751, 0.7236, 0.7701], ["O", 0.5603, 0.2903, 0.6208], ["O", 0.4019, 0.0683, 0.6346], ["O", 0.6745, 0.5984, 0.8845], ["Ga", 0.6438, 0.2848, 0.5678], ["N", 0.5661, 0.244, 0.7317], ["Sc", 0.3898, 0.3204, 0.5166], ["Ga", 0.2047, 0.2432, 0.6876], ["Sc", 0.1573, 0.7198, 0.576], ["O", 0.7401, 0.6928, 0.5896]]}, "definitions": "The barrier for holes is the channel's valence edge less the insulator's, and that for electrons is the insulator's conduction edge less the channel's. By our own rule, the glass's valence edge passes over one filled level for every 20 anions, which in oxides usually puts it 0.2 to 0.7 eV under the highest, and with nitrogen can put it further. Its conduction edge passes over up to as many empty levels that are spread over fewer than ten atoms.", "notes_on_the_results": {"why_null": "Most of this design's stacks have no gap, so charge can cross their interfaces and pin the line-up. The mean barriers are left null, as are those of each stack with no gap."}, "run_times": ["r²SCAN and HSE06 on the channel's crystal in our DFT code (8 atoms): 26 s on 16 vCPUs (Intel Xeon).", "melt, quench and vibrations of the glass with PET-MAD, 6 runs (119 atoms): 2,604 to 2,888 s each on 4 vCPUs (AMD EPYC).", "r²SCAN relaxation of the glass in our DFT code, 6 runs (119 atoms): 227 to 955 s each on 16 vCPUs (AMD EPYC, Intel Xeon).", "levels of the glass in our DFT code, once with HSE06 and twice with dielectric-dependent PBE0, 6 runs (119 atoms): 336 to 1,006 s each on 16 vCPUs (AMD EPYC, Intel Xeon).", "melt and quench of the insulator on the channel with PET-MAD, 10 runs (232 atoms): 1,165 to 1,618 s each on 16 vCPUs (AMD EPYC).", "r²SCAN relaxation of the stack in our DFT code, 10 runs (232 atoms): 124 to 445 s each on 16 vCPUs (AMD EPYC, Intel Xeon)."]}